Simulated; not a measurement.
{"series": "Competing phases: rutile TiO₂ with 2 In for Ti in 16 formula units, made neutral, in the lowest arrangement found, stress-free", "what_changes": "what makes it neutral", "about": "These values are gathered from the members' own records, and the series may have further members that aren't given here. A pair of members is compared in the methods that have both. The methods disagree on it if two put it in opposite orders, each by more than any stated margin, and it's otherwise too close to tell if one is within that margin. Signs are counted likewise. A percentage is null where the mean size is within the margin. Agreement between methods doesn't show that they're right.", "quantities": [{"quantity": "the anatase phase's energy over the rutile one's, in meV per formula unit", "methods_and_checks": ["DFT in VASP at 0 K, in small ordered cells, from structures that the learned potential PET-MAD proposed. Each functional has its own relaxations, but for HSE06, which is on the r²SCAN+rVV10 structures. Of the checks against measurements that bear on such cells, r²SCAN+rVV10 passed none and missed 1, as the members' records say. A doped cell is one arrangement in one shape of cell, either of which can decide the sign of a change. Every method here puts undoped anatase, brookite and α-PbO₂-type TiO₂ below rutile, though all three are measured to lie above it."], "members": [{"member": "1 Mo for Ti", "note": "As the cell repeats, its added In and Mo atoms form endless rows of sites under 4.7 Å apart. ", "r²SCAN+rVV10": 28.6, "PBEsol": -30.2, "LDA": -2.0, "HSE06": -63.2}, {"member": "1 O vacancy", "note": "As the cell repeats, its added In atoms form endless rows of sites under 4.7 Å apart. ", "r²SCAN+rVV10": 26.3, "PBEsol": -30.3, "LDA": -6.0, "HSE06": -58.3}, {"member": "1 W for Ti", "note": "As the cell repeats, its added In and W atoms form endless rows of sites under 4.7 Å apart. ", "r²SCAN+rVV10": 33.7, "PBEsol": -26.4, "LDA": 3.0, "HSE06": -58.9}], "agreement": {"margin": 1.5, "all methods": {"on_each_member's_sign": {"agree": 0, "disagree": 3}, "on_each_pair's_order": {"agree": 1, "disagree": 1, "too_close_to_tell": 1}}, "PBEsol against r²SCAN+rVV10": {"on_each_member's_sign": {"agree": 0, "disagree": 3}, "on_each_pair's_order": {"agree": 2, "disagree": 0, "too_close_to_tell": 1}, "mean_difference": -58.5, "mean_absolute_difference_as_percent_of_the_mean_size": 198.1, "mean_absolute_difference_in_changes_between_members_as_percent_of_their_mean_size": 47.3}, "LDA against r²SCAN+rVV10": {"on_each_member's_sign": {"agree": 1, "disagree": 2}, "on_each_pair's_order": {"agree": 3, "disagree": 0}, "mean_difference": -31.2, "mean_absolute_difference_as_percent_of_the_mean_size": 105.6, "mean_absolute_difference_in_changes_between_members_as_percent_of_their_mean_size": 23.0}, "HSE06 against r²SCAN+rVV10": {"on_each_member's_sign": {"agree": 0, "disagree": 3}, "on_each_pair's_order": {"agree": 1, "disagree": 1, "too_close_to_tell": 1}, "mean_difference": -89.7, "mean_absolute_difference_as_percent_of_the_mean_size": 303.6, "mean_absolute_difference_in_changes_between_members_as_percent_of_their_mean_size": 108.1}}}, {"quantity": "the α-PbO₂-type phase's energy over the rutile one's, in meV per formula unit", "methods_and_checks": ["DFT in VASP at 0 K, in small ordered cells, from structures that the learned potential PET-MAD proposed. Each functional has its own relaxations, but for HSE06, which is on the r²SCAN+rVV10 structures. Of the checks against measurements that bear on such cells, r²SCAN+rVV10 passed none and missed 1, as the members' records say. A doped cell is one arrangement in one shape of cell, either of which can decide the sign of a change. Every method here puts undoped anatase, brookite and α-PbO₂-type TiO₂ below rutile, though all three are measured to lie above it."], "members": [{"member": "1 Mo for Ti", "note": "As the cell repeats, its added In and Mo atoms form endless rows of sites under 4.7 Å apart. ", "r²SCAN+rVV10": -49.9, "PBEsol": -40.5, "LDA": -49.0, "HSE06": -32.4}, {"member": "1 O vacancy", "note": "As the cell repeats, its added In atoms form endless rows of sites under 4.7 Å apart. ", "r²SCAN+rVV10": -3.5, "PBEsol": 0.9, "LDA": -7.2, "HSE06": 15.9}, {"member": "1 W for Ti", "note": "As the cell repeats, its added In and W atoms form endless rows of sites under 4.7 Å apart. ", "r²SCAN+rVV10": -47.2, "PBEsol": -38.6, "LDA": -46.0, "HSE06": -30.7}], "agreement": {"margin": 1.5, "all methods": {"on_each_member's_sign": {"agree": 2, "disagree": 1}, "on_each_pair's_order": {"agree": 3, "disagree": 0}}, "PBEsol against r²SCAN+rVV10": {"on_each_member's_sign": {"agree": 2, "disagree": 0, "too_close_to_tell": 1}, "on_each_pair's_order": {"agree": 3, "disagree": 0}, "mean_difference": 7.47, "mean_absolute_difference_as_percent_of_the_mean_size": 22.3, "mean_absolute_difference_in_changes_between_members_as_percent_of_their_mean_size": 10.8}, "LDA against r²SCAN+rVV10": {"on_each_member's_sign": {"agree": 3, "disagree": 0}, "on_each_pair's_order": {"agree": 3, "disagree": 0}, "mean_difference": -0.533, "mean_absolute_difference_as_percent_of_the_mean_size": 5.8, "mean_absolute_difference_in_changes_between_members_as_percent_of_their_mean_size": 10.6}, "HSE06 against r²SCAN+rVV10": {"on_each_member's_sign": {"agree": 2, "disagree": 1}, "on_each_pair's_order": {"agree": 3, "disagree": 0}, "mean_difference": 17.8, "mean_absolute_difference_as_percent_of_the_mean_size": 53.1, "mean_absolute_difference_in_changes_between_members_as_percent_of_their_mean_size": 6.2}}}]}